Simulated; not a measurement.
{"formula": "LaCr2P2", "space_group": "I4/mmm", "property": "magnetic moments under pressure", "method": {"name": "r²SCAN, from cells of slightly less and more volume with the shape and atoms relaxed, at 0 K", "program": "dft", "known_error": "In our tests of r²SCAN on three strongly magnetic metals, the net moment's fall with pressure was within 12% of the measured one in two of them, but three times too small in YFe₂, and in 29 crystals whose d ln m/d ln V was 1 or more, another meta-GGA found no magnetic order in half, and typically differed by a factor of two in the rest."}, "notes": ["r²SCAN can give V, Cr or Mn moments that are too large, or that the real metal lacks, and may then make it far too soft. In one test, on ten metals in which a third or more of the atoms were of those elements and had at least 1 μB, three bulk moduli were 24 to 43% below the measured ones, and the rest within 18%.", "The remaining notes are on the crystal's structure and ground state.", "r²SCAN puts the magnetic metals Cr, Fe and Co too low in energy beside many of their compounds, so one that has been made can seem unstable, most of all where that element is among its competing phases.", "r²SCAN can give a metal moments that are too large, or that the real one lacks, and can choose the wrong order.", "r²SCAN's large moments on Cr made several metals' volumes over 5% too large in our tests."], "values": {"log_moment_slope_with_log_volume": 1.02, "hydrostatic_bulk_modulus_GPa": 84.2}, "structure": {"cell": {"a": 3.928, "c": 11.724}, "sites": [["La", "2a", 0, 0, 0], ["Cr", "4d", 0, 0.5, 0.25], ["P", "4e", 0, 0, 0.3673]], "relaxed_in": "r²SCAN", "starting_structure": "a calculated one from the Alexandria database"}, "ground_state": {"method": "r²SCAN", "program": "dft", "energy_above_hull_meV_per_atom": 20, "magnetic_order": "antiferromagnetic"}, "notes_on_the_results": {"notes": ["With 2% less and more volume (steps of 0.02 in ln V), and the shape and atoms relaxed, in the same magnetic order, the pressure changes by +1.74 and −1.63 GPa, which is a bulk modulus of 84.2 GPa. Each 1% of volume changes a by 0.30% and c by 0.39%.", "The integral of the spin density's size, which is 1.39 μB per atom, changes by −2.12% when squeezed and by +1.98% when stretched, so d ln m/d ln V is 1.02."]}, "run_times": {"this_property": ["r²SCAN relaxation in a fixed cell, 5 runs (10 atoms, 486 k-points, spin-polarised): from 9 s to 16 s (both of those: 3 steps) on 16 vCPUs, summing to 57 s."]}}